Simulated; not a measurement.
{"formula": "HfRh", "space_group": "Immm", "property": "orbital make-up of the electronic states", "method": {"name": "r²SCAN, with Löwdin's projections of the states", "program": "our DFT code", "known_error": "In our tests on 61 crystals, our DFT code and VASP agreed within 0.05 eV on a centre and 1 point on a share nine times in ten, but another choice of orbitals often changes a share by 10 to 60% of itself, and typically moves a centre by 0.1 eV, or by 0.3 for an early metal's d and 0.7 for a metal's p."}, "notes": ["Our DFT code projects the states on free atoms' orbitals, made orthogonal by Löwdin's method, and our own script averages over energy, so counts and shares are approximate.", "A shell's centre is the mean energy of the middle 80% of its filled states, over all its element's atoms, and its marks are the means around their 10% and 90% points. Its count includes its share of the bonds, so a formally empty shell has one too.", "Energies are from the Fermi level, and states are counted down to −12 eV, or −17 for Hf 5d. A shell may have gaps between its marks, so its centre is a mean and needn't be a level. Weight in a distant band can pull a mark far out, and the centre too.", "Densities of states are of both spins, and are converged to about 5%, except beside narrow peaks and in dips. Those at the Fermi level are averaged over about 0.1 eV, so beside a steep edge they take in its tail.", "The rest of the states lies in shells that aren't named, such as most elements' outer s, or in no orbital, as between the atoms. Most metals' empty p shells aren't projected on, so their neighbours' counts and shares take in part of that weight.", "These states are calculated without spin–orbit coupling, which would split Hf 5d."], "structure": {"cell": {"a": 3.224, "b": 4.359, "c": 15.004}, "sites": [["Hf", "2a", 0, 0, 0], ["Hf", "4j", 0.5, 0, 0.3244], ["Rh", "2c", 0.5, 0.5, 0], ["Rh", "4j", 0.5, 0, 0.144]], "relaxed_in": "r²SCAN", "starting_structure": "a calculated one from the Alexandria database"}, "values": {"filled_shells": {"Hf 5d": {"electrons_per_atom": 2.9, "centre_eV": -2.8, "lower_mark_eV": -4.8, "upper_mark_eV": -0.5}, "Rh 4d": {"electrons_per_atom": 8.3, "centre_eV": -3.14, "lower_mark_eV": -4.6, "upper_mark_eV": -1.7}}, "states_at_the_fermi_level_per_eV_per_atom": 0.43, "mean_states_per_eV_per_atom_in_ranges_from_the_fermi_level": {"−1.5 to 0 eV": 0.56, "−0.3 to 0 eV": 0.53, "0 to 0.3 eV": 0.33, "0 to 1.5 eV": 0.61}, "shares_at_the_fermi_level_percent": {"Hf 5d": 57, "Rh 4d": 22, "the rest": 21}, "states_at_the_fermi_level_per_eV_per_atom_of_its_element": {"Hf 5d": 0.48, "Rh 4d": 0.19}}, "ground_state": {"method": "r²SCAN", "program": "our DFT code", "energy_above_hull_meV_per_atom": 6, "magnetic_order": "none"}, "notes_on_the_results": {"notes": ["Within 1.5 eV of the Fermi level the density of states, per eV and atom and averaged over about 0.1 eV, is highest (1.06) at the upper end of that range. Within 1.5 eV of the Fermi level it is lowest (0.32) at +0.20 eV.", "The remaining notes are on the crystal's structure and ground state.", "The crystal lies 6 meV per atom above another structure of this formula, one built by analogy with a form of ZrRh, in space group Cmcm."]}, "run_times": {"this_property": ["Our DFT code, r²SCAN single point with density of states (6 atoms, 11×11×11 k-mesh, 21×21×21 k-mesh for the density of states): 50 s on 16 vCPUs (AMD EPYC)."]}}